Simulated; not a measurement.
{"formula": "Hf3SiO8", "space_group": "I-42m", "property": "point defect", "of": {"defect": "Si on Hf's site", "site": ["Hf", "4d", 0, 0.5, 0.25]}, "method": {"name": "HSE06 supercell at one k-point, with the atoms held where r²SCAN left them after a search in PBEsol, and corrected for its size", "program": "VASP 6.6.1, with our DFT code for the band gap and the permittivities, and pydefect 0.10.1 for the correction", "known_error": "This sort of defect wasn't checked systematically, but donors' levels deeper than 0.1 eV were 0.3 eV from measured ones on average, and anion vacancies' 0.5 eV."}, "notes": ["An electron that might trap itself beside it wasn't sought.", "The remaining notes are on the crystal's structure and ground state.", "The gap in r²SCAN is typically 20 to 30% too narrow, by our tests."], "caution": "Some of these results are doubtful; see the notes after them.", "values": {"stable_charges": null, "transition_levels": null}, "structure": {"cell": {"a": 4.934, "c": 10.405}, "sites": [["Hf", "2a", 0, 0, 0], ["Hf", "4d", 0, 0.5, 0.25], ["Si", "2b", 0, 0, 0.5], ["O", "8i", 0.19, 0.19, 0.1614], ["O", "8i", 0.2026, 0.2026, 0.4162]], "relaxed_in": "r²SCAN", "starting_structure": "an ordered model of a disordered alloy, made by putting other elements into a structure from the Materials Project or the Crystallography Open Database and relaxing it with the learned potential PET-OMat"}, "ground_state": {"method": "r²SCAN", "program": "our DFT code", "energy_above_hull_meV_per_atom": 58, "magnetic_order": "none"}, "notes_on_the_results": {"notes": ["Charges from +2 to −2 were calculated, in a supercell of 96 atoms whose images lie 9.9 Å apart. There, at one mean-value k-point, away from Γ, VASP relaxed 16 defect structures with PBEsol, and then, with r²SCAN, the best at each charge that the defect held. A relaxation stops, often at its first step in the second functional, once it is predicted to gain under 4 meV more in the first or 8 meV in the second, and that gain is counted. One that runs out of steps may have up to 50 meV left. The size correction (after Kumagai and Oba) uses a static permittivity of 15 to 22 by axis. Of two sites it is on the one that is lowest at a charge of 0, by 2.83 eV in PBEsol. Its other charges were started only there, and on another site its levels may differ.", "VASP then ran HSE06 on five of the defect's structures and on the perfect cell, with the atoms held. Those are the states that were stable in r²SCAN or might become so, and the hybrid hasn't tested any other charge. The valence-band top is the perfect cell's highest level, moved by r²SCAN's step from its k-point to the true top, and the gap of 6.3 eV is HSE06's by our DFT code. These values leave out spin–orbit coupling, which hardly changes the ground state's gap.", "Its levels in HSE06 aren't settled, since the study in r²SCAN, with self-interaction taken out, traps a hole on it, and the hybrid binds it less than that study does, and by under 0.6 eV if at all, on a structure from that study.", "Counting from the valence-band top, the study from r²SCAN's energies, in the same gap, has (+2/+1) unsettled at 0.15 eV; (+1/0) at 0.68 eV; (0/−1) at 5.83 eV; (−1/−2) at 6.14 eV. That study's energy at a charge of +1 isn't plain r²SCAN's, whose self-interaction tends to spread a carrier. The trapped hole's energy is taken from its orbital, as calculated in the same structure without that carrier. Not all of that study's levels are settled.", "These further numbers aren't settled. By HSE06's own states, at +2, +1, 0, −1 and −2, the metastable (+1/0) lies 0.30 eV above the valence-band top, (+2/0) lies 0.57 eV above the valence-band top, (0/−1) lies 0.41 eV below the conduction-band bottom and (−1/−2) lies 0.35 eV below the conduction-band bottom."]}, "run_times": {"this_property": ["Our DFT code, HSE06 single point with band energies (12 atoms, 75 k-points, bands at 5 k-points): 48 s on 16 vCPUs (AMD EPYC).", "Our DFT code, r²SCAN single point with band energies (12 atoms, 147 k-points, bands at 4 k-points): 10 s on 4 vCPUs (AMD EPYC).", "Our DFT code, r²SCAN DFPT Γ-point phonons, permittivity and Born charges with their ground state (12 atoms, 75 k-points, further k-points of its own for the field's response): 17 s on 16 vCPUs (AMD EPYC).", "pydefect, finite-size charge corrections, 25 runs: 2 to 6 s each on 4 vCPUs, summing to 68 s.", "Its runs, timed or not, include those on the perfect crystal, and the semilocal search for the defect's structures."]}}